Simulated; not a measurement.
{"series": "adsorption of a growth species, as the reaction changes (crystal: GaN; face: (10-10); cover: none)", "what_changes": "the reaction", "about": "These values are gathered from the members' own records, and the series may have further members that aren't given here. A pair of members is compared in the methods that have both. The methods disagree on it if two put it in opposite orders, each by more than any stated margin, and it's otherwise too close to tell if one is within that margin. Signs are counted likewise. A percentage is null where the mean size is within the margin. Agreement between methods doesn't show that they're right.", "quantities": [{"quantity": "the adsorption energy, in eV", "methods_and_checks": ["Plane-wave PAW DFT on slabs in the DFT code, with no zero-point terms. A learned potential proposed the structures, r²SCAN+rVV10 converged them, and any other method is a single point on those. This sort of step hasn't been checked against measurements. Where 17 of our saddles' energies from the gas were set against experiments, mostly for small molecules on silicon and metals, r²SCAN+rVV10 was off by 0.38 eV on average (70% of their mean size), and too low in 16. On the same structures the error was 0.30 eV (55%) in rev-vdW-DF2, 0.28 eV (51%) in RPBE. RPBE has no dispersion term, so can put a state that dispersion binds, as it does a large adsorbed molecule, far too high. The methods' agreement is therefore also counted without it."], "members": [{"member": "AlCH₃(g) → AlCH₃*", "r²SCAN+rVV10": -3.38, "HSE06-D3(BJ)": -3.37, "rev-vdW-DF2": -3.06, "RPBE": -2.64, "ωB97M-V": -3.12}, {"member": "GaCH₃(g) → GaCH₃*", "r²SCAN+rVV10": -2.62, "HSE06-D3(BJ)": -2.63, "rev-vdW-DF2": -2.27, "RPBE": -1.78, "ωB97M-V": -2.41}, {"member": "GaCl(g) → GaCl*", "r²SCAN+rVV10": -2.12, "HSE06-D3(BJ)": -2.21, "rev-vdW-DF2": -1.8, "RPBE": -1.15, "ωB97M-V": -2.08}, {"member": "GaH(g) → GaH*", "r²SCAN+rVV10": -2.64, "HSE06-D3(BJ)": -2.62, "rev-vdW-DF2": -2.27, "RPBE": -1.85, "ωB97M-V": -2.39}, {"member": "InCH₃(g) → InCH₃*", "r²SCAN+rVV10": -2.3, "HSE06-D3(BJ)": -2.34, "rev-vdW-DF2": -1.99, "RPBE": -1.44, "ωB97M-V": -2.18}], "agreement": {"margin": 0.03, "all methods but RPBE": {"on_each_member's_sign": {"agree": 5, "disagree": 0}, "on_each_pair's_order": {"agree": 9, "disagree": 0, "too_close_to_tell": 1}}, "all methods": {"on_each_member's_sign": {"agree": 5, "disagree": 0}, "on_each_pair's_order": {"agree": 9, "disagree": 0, "too_close_to_tell": 1}}, "HSE06-D3(BJ) against r²SCAN+rVV10": {"on_each_member's_sign": {"agree": 5, "disagree": 0}, "on_each_pair's_order": {"agree": 9, "disagree": 0, "too_close_to_tell": 1}, "mean_difference": -0.022, "mean_absolute_difference_as_percent_of_the_mean_size": 1.3, "mean_absolute_difference_in_changes_between_members_as_percent_of_their_mean_size": 9.4}, "rev-vdW-DF2 against r²SCAN+rVV10": {"on_each_member's_sign": {"agree": 5, "disagree": 0}, "on_each_pair's_order": {"agree": 9, "disagree": 0, "too_close_to_tell": 1}, "mean_difference": 0.334, "mean_absolute_difference_as_percent_of_the_mean_size": 12.8, "mean_absolute_difference_in_changes_between_members_as_percent_of_their_mean_size": 5.2}, "ωB97M-V against r²SCAN+rVV10": {"on_each_member's_sign": {"agree": 5, "disagree": 0}, "on_each_pair's_order": {"agree": 9, "disagree": 0, "too_close_to_tell": 1}, "mean_difference": 0.176, "mean_absolute_difference_as_percent_of_the_mean_size": 6.7, "mean_absolute_difference_in_changes_between_members_as_percent_of_their_mean_size": 19.9}, "RPBE against r²SCAN+rVV10": {"on_each_member's_sign": {"agree": 5, "disagree": 0}, "on_each_pair's_order": {"agree": 9, "disagree": 0, "too_close_to_tell": 1}, "mean_difference": 0.84, "mean_absolute_difference_as_percent_of_the_mean_size": 32.2, "mean_absolute_difference_in_changes_between_members_as_percent_of_their_mean_size": 18.5}}}]}